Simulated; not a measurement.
{"fragment": "CHCHCH", "formula": "C3H3", "covered_by": "Si*, 20 in the cell, or 19.1 a nm²", "face": "δ-Ni₂Si(100)", "about": "Part of a network of reactions for the thermal atomic layer deposition of Ni2Si on itself. The slab was cut from the crystal at rev-vdW-DF2's lattice (a = 5.016, b = 3.715, c = 7.040 Å), and is 6.9 Å thick, with its lowest 44% of atoms held and Ni outermost. In rev-vdW-DF2 it had the lowest surface energy, by only 1 to 3%, of 57 endings of 9 low-index faces that aren't polar, each in its smallest cell, at chemical potentials midway between those of the film's equilibria with its two neighbouring solids. In rev-vdW-DF2's tests of this slab with Cl, CO and an adatom, a finer k-mesh than the energies' moved an energy of adsorption by up to 0.007 eV (0.5%), a wider cell (where the site was the same) by 0.009 eV (0.7%), and more held layers by 0.07 eV (5.0%), where the percentages are of those energies' mean size. The film is taken to be this form of the crystal, though it may grow in another, or be amorphous.", "method": "Plane-wave PAW DFT in our DFT code. rev-vdW-DF2 made the structures and vibrations, from starts that learned potentials proposed, and r²SCAN+rVV10, optB88-vdW and RPBE are single points on those structures. optB88-vdW is close kin to rev-vdW-DF2, so their agreement shows little. RPBE has no dispersion, so it binds large fragments too weakly, to the slab and to each other. A star marks what is adsorbed. Energies are electronic, with no zero-point energy unless they say so. PET-MAD ran with D3 dispersion. The slab is Ni48Si24, with its lowest 32 atoms held, in a cell of 1.05 nm² by 25 Å, with a dipole correction. Its k-mesh is 2×2 shifted for structures and 3×3 for energies, which are extrapolated from a Gaussian smearing of 0.2 eV. Each energy had a search for lower electronic states. rev-vdW-DF2's also tested for a magnet, and the other methods have spin only where it found one. In a bond or a structure the slab's atoms are marked (s) and the layer's (l), and z is from the slab's highest atom under the layer alone. Atoms count as bonded within 1.22 times the sum of their covalent radii plus 0.1 Å, and hollows of different stacking aren't told apart. Wavenumbers are with the slab held still, so by the reduced mass the stretch of a bond to one of its atoms is too low, by up to about half where that atom is much the lighter. The layer is held still too, so the stretch of a heavy atom's bond to one of its light atoms can be several times too low. The layer serves as the surface. Its atoms stay near their places in the lowest arrangement found in which all touch the slab, and none of the slab's moves by over about 1.8 Å. Each energy is taken against that layer alone. Whatever the equation names is added to the whole layer. Whether such a layer would form, or last at a process's temperature, isn't tested here.", "the_layer_alone_in_rev-vdW-DF2": {"copies_by_their_bonds": {"Si to 1 Ni": 7, "Si to 2 Ni": 4, "Si to 3 Ni and 2 Si": 3, "Si to 2 Ni and 1 Si": 2, "Si to 3 Ni and 3 Si": 2, "Si to 3 Ni": 1, "Si to 3 Ni and 1 Si": 1}, "contacts_of_bonding_length_between_copies": {"Si–Si": 38}, "it_rebuilds_the_face": "It moves atoms of the slab by up to about 1.0 Å."}, "known_errors": ["Against 9 binding energies of H, O and small molecules on Ru, Rh and Ir, derived from measurements, the mean absolute error was 0.33 eV (29% of the mean size) in rev-vdW-DF2, 0.49 (43%) in r²SCAN+rVV10, 0.33 (29%) in optB88-vdW and 0.29 (25%) in RPBE. In rev-vdW-DF2, all of them were too strong. RPBE's error is mostly that of NH₃ and two alkanes, which it binds too weakly or not at all. In rev-vdW-DF2, 7 differences between them of over 0.2 eV (0.61 on average) were 25% off, and 100% had the right sign. So rev-vdW-DF2 missed our pass mark (0.2 eV and 25%, with differences under 50% off and 85% right in sign). Trends between faces are barely tested. No measured case had a halogen, a precursor or a large ligand, or was on Mo or a compound.", "That check is of clean faces. Among spectators only two values were checked, water's binding among O on Ru and CO's barrier to burning among O on Rh (with 0.44 of a layer, against the measured 0.5), and the mean absolute error was 0.18 eV (20% of the mean size) in rev-vdW-DF2, 0.33 (37%) in r²SCAN+rVV10, 0.18 (21%) in optB88-vdW and 0.27 (30%) in RPBE. These are too few for a pass.", "A lower arrangement may exist. A fragment that is no step's reactant has seldom had such a start.", "Of 161 random states and tops on covered faces, a search twice as long from another seed found one lower by over 0.1 eV for 29 (18%), by 1.12 eV at most, and only a higher one for 25. It found one for 1 of the 2 that had none.", "In 14 random cases with no spin in the narrower cells, VASP's r²SCAN+rVV10 gave the saddles' heights over their two ends within 0.008 eV of this program's on average (1.0% of their mean size), and 0.04 eV at worst."], "search": "The learned potential PET-MAD relaxed 112 starts, and then 64 changes to the lowest. Another learned potential relaxed the lowest again, with more starts. DFT relaxed 2 of the proposed structures.", "reaction": "3 CH4(g) → CHCHCH* + 4.5 H2(g)", "its_energy_eV": {"covered": {"r²SCAN+rVV10": 2.45, "optB88-vdW": 1.73, "RPBE": 2.95, "signs": "agree"}, "clean": {"rev-vdW-DF2": 3.17, "r²SCAN+rVV10": 3.37, "optB88-vdW": 3.22, "RPBE": 4.17}}, "rise_from_the_clean_face_eV": {"r²SCAN+rVV10": -0.92, "optB88-vdW": -1.49, "RPBE": -1.22, "signs": "agree"}, "in_rev-vdW-DF2": {"bonded": "C to 1 Si; C to 2 Si", "bonded_on_the_clean_face": "C to 1 Ni and 1 Si; C to 1 Ni; C to 2 Ni and 1 Si", "bonds_to_the_slab_Å": {"C1–Si(l)": [1.86], "C5–Si(l)": [1.95, 1.95]}, "own_bonds_Å": {"C1–H2": 1.1, "C1–C3": 1.35, "C3–H4": 1.1, "C3–C5": 1.49, "C5–H6": 1.1}, "bader_charge_e": -1.87, "bader_charges_e": {"C1": -0.77, "H2": 0.04, "C3": -0.02, "H4": 0.03, "C5": -1.19, "H6": 0.04}, "work_function_eV": {"the_layer_alone": 4.57, "with_it": 4.22}, "structure_Å": "C1 0.00 0.00 3.93; H2 0.46 -0.69 4.64; C3 -0.71 1.03 4.45; H4 -0.76 1.10 5.54; C5 -1.33 2.19 3.74; H6 -1.93 2.80 4.44; Si(l) 0.05 -0.57 2.16; Si(l) -2.43 1.87 2.17; Si(l) 0.15 3.28 3.10"}, "doubts": ["Some of these results are doubtful; see the notes after them."], "notes_on_the_results": {"doubts": ["CHCHCH* moves distant atoms of the slab or the layer by up to 0.93 Å, so its energy may include a change of the face itself.", "In rev-vdW-DF2 1 of 2 starts of CHCHCH* didn't stay as they were. The lowest of those moved an atom of the surface by 1.6 Å, 0.05 eV above the given state."]}, "run_times": ["a search for a fragment's layers with the learned potential PET-MAD (97 atoms): 3,870 s on 16 vCPUs (AMD EPYC).", "anneals by molecular dynamics, and relaxations with a learned potential, and not DFT (92 atoms): 130 s on one shared H100.", "relaxations with a learned potential, and not DFT, 2 runs (92 to 98 atoms): 2 to 23 s each on one shared H100.", "rev-vdW-DF2 relaxation of a slab in our DFT code, 7 runs (92 to 98 atoms): 79 to 288 s each on 16 vCPUs (AMD EPYC, Intel Xeon).", "rev-vdW-DF2 single point on a slab in our DFT code, with a search for lower electronic states, 4 runs (92 to 98 atoms): 36 to 620 s each on 16 vCPUs (AMD EPYC, Intel Xeon).", "a search for a fragment's poses with the learned potential PET-MAD (98 atoms): 1,160 s on 16 vCPUs (AMD EPYC).", "r²SCAN+rVV10 single point on a slab in our DFT code, with a search for lower electronic states, 2 runs (92 to 98 atoms): 264 to 317 s each on 16 vCPUs (Intel Xeon).", "optB88-vdW single point on a slab in our DFT code, with a search for lower electronic states, 2 runs (92 to 98 atoms): 65 to 97 s each on 16 vCPUs (Intel Xeon).", "RPBE single point on a slab in our DFT code, with a search for lower electronic states, 2 runs (92 to 98 atoms): 34 to 60 s each on 16 vCPUs (AMD EPYC).", "rev-vdW-DF2 force constants of an adsorbate by finite differences in our DFT code (98 atoms): 489 s on 16 vCPUs (AMD EPYC)."]}